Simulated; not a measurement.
{"formula": "Sr2ScIr4Ge3", "space_group": "P-4m2", "property": "plasma frequency and Fermi velocity", "method": {"name": "r²SCAN", "program": "The DFT code and BoltzTraP2 26.3.1", "known_error": "In our tests on 28 metals, its plasma frequencies missed the measured ones by 13% in the median and were mostly too high, most of all in the magnets Fe and FeSn, at 1.7 and 2.6 times the measured."}, "notes": ["BoltzTraP2 interpolated the bands from 276 irreducible k-points. The sums over the Fermi surface are at 300 K, without spin–orbit coupling. The plasma frequency is Drude's, unscreened. All electrons are taken to have one mean free path λ, which isn't calculated. Correlations that make electrons heavier are left out."], "values": {"plasma_frequency_eV": 3.27, "rms_fermi_velocity_1e5_m_per_s": 4.34, "resistivity_times_mean_free_path_1e-16_ohm_m2": 20.6, "lowest_plasma_frequency_eV": 2.85, "highest_plasma_frequency_eV": 3.46, "resistivity_times_mean_free_path_along_best_axis_1e-16_ohm_m2": 18.0, "resistivity_times_mean_free_path_along_worst_axis_1e-16_ohm_m2": 28.5}, "structure": {"cell": {"a": 4.206, "c": 10.929}, "sites": [["Sr", "2g", 0, 0.5, 0.2609], ["Sc", "1a", 0, 0, 0], ["Ir", "1c", 0.5, 0.5, 0.5], ["Ir", "1d", 0, 0, 0.5], ["Ir", "2g", 0, 0.5, 0.8571], ["Ge", "1b", 0.5, 0.5, 0], ["Ge", "2g", 0, 0.5, 0.6212]], "relaxed_in": "r²SCAN", "starting_structure": "a calculated one from the Alexandria database"}, "ground_state": {"method": "r²SCAN", "program": "dft", "energy_above_hull_meV_per_atom": 43, "magnetic_order": "none"}, "notes_on_the_results": {"notes": ["The plasma frequency is 3.46 eV in the ab plane and 2.85 along c, with a root mean square of 3.27. On their own k-mesh, these sums have 0.42 states per eV and atom at the Fermi level.", "The resistivity times λ is 18.0 × 10⁻¹⁶ Ω m² in the ab plane and 28.5 along c, with a harmonic mean of 20.6."]}, "run_times": {"this_property": ["r²SCAN single point with band energies (10 atoms, 256 k-points, bands at 50 k-points): 32 s on 4 vCPUs (AMD EPYC).", "r²SCAN single point with band energies, 4 runs (10 atoms, 256 k-points): from 20 s (bands at 115 k-points) to 33 s (bands at 320 k-points) on 16 vCPUs (AMD EPYC), summing to 1.8 min.", "BoltzTraP2, band interpolation and Boltzmann transport, 3 runs (10 atoms): from 3 s (7 bands, 50 irreducible k-points) to 4 s (8 bands, 276 irreducible k-points) on 4 vCPUs (AMD EPYC), summing to 11 s.", "Together these used 31 vCPU-minutes."]}}